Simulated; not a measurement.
{"material": "amorphous Hf₉₃Zr₇ oxide", "family": "amorphous high-κ oxides", "design": {"base": "Hf", "second": "Zr", "second_percent": 7, "third": null, "third_percent": 0, "fourth": null, "fourth_percent": 0, "nitrogen": 0}, "nominal_atomic_percent": {"Hf": 31.0, "O": 66.67, "Zr": 2.33}, "method": "The learned potential PET-MAD-S 1.6 cooled 6 melts of about 100 atoms (starting temperature 4200 to 4500 K) at 93 to 290 K/ps, with its pressure corrected to DFT's, to 45% of their starting temperature, and then to 300 K in a few ps. r²SCAN+rVV10 then relaxed each glass's atoms and volume at 0 K. Springs kept the hot anions from pairing. So fast a quench leaves more disorder than a real glass has, and the composition may really crystallise or unmix. VASP then calculated the cells in r²SCAN+rVV10 at one k-point, without spin. A cell counts as relaxed if no force is over 0.15 eV/Å. A learned potential proposes how the ions follow a strain or a field, and directions in which it slides are pinned. That can leave one cell's modulus a fifth too high. The moduli are Voigt's averages, an upper bound. Neighbours are counted within 1.32 times the cation's usual distance to its three nearest anions, and their means are over the cations. The mean bond length averages each kind of bond's median. The formation energy is from the elements' crystals and molecules, whose runs had their own cutoff and k-meshes, with no correction. The electrons' responses are plain r²SCAN's. The spectrum is of independent electrons on a finer mesh, with the empty bands raised by HSE06's shift. Tauc's line is fitted where α is 30,000 to 200,000 per cm, and no gap is given where it ends well below the cells' lowest transitions. The index is at 633 nm, from ε∞ in a finite field, with that spectrum's dispersion.", "check_against_measurements": {"summary": "Against measurements on dense films and bulk glasses of oxides and oxynitrides, this method's mean error, and its root-mean-square error in a change, were: density 1% low and 5% (45 cases); Young's modulus 18% low and 21% (29 cases); index 1% high and 3% (34 cases); dielectric constant κ 3% low and 37% (76 cases); Tauc gap 13% low and 23% (31 cases, and 1 with no value). Over amorphous materials of all sorts, they were 1% high and 2% for 50 bond lengths, and 1% high and 13% for 53 coordination numbers. No formation energy or thermal conductivity was compared.", "properties": {"density": {"bar": "met", "least_change_taken_as_resolved": "12%"}, "Young's modulus": {"bar": "missed, with an error in a change of 21% (23% among films), against a bar of 11% and 64% for predicting no change", "least_change_taken_as_resolved": "26%"}, "refractive index": {"bar": "missed, with an error in a change of 4.1% among films, against a bar of 3.5% and 19% for predicting no change", "least_change_taken_as_resolved": "7%"}, "dielectric constant κ": {"bar": "missed, with an error in a change of 37% (45% among films), against a bar of 15% and 90% for predicting no change", "least_change_taken_as_resolved": "57%"}, "Tauc gap": {"bar": "missed, with an error in a change of 23%, against a bar of 9% and 39% for predicting no change", "least_change_taken_as_resolved": "26%"}, "mean bond length": {"bar": "missed, with an error in a change of 2.7% among films, against a bar of 2% and 22% for predicting no change", "least_change_taken_as_resolved": "4%"}, "mean coordination number": {"bar": "missed, with an error in a change of 13% (15% among films), against a bar of 10% and 69% for predicting no change", "least_change_taken_as_resolved": "17%"}}}, "density_g_per_cm3": {"mean": 9.265, "standard_error": 0.086, "cells": 6}, "youngs_modulus_gpa": {"mean": 149.279, "standard_error": 2.357, "cells": 6}, "refractive_index": {"mean": 2.104, "standard_error": 0.008, "cells": 4}, "static_dielectric_constant": {"mean": 19.872, "standard_error": 0.341, "cells": 4}, "tauc_gap_ev": {"mean": 5.385, "standard_error": 0.049, "cells": 4}, "mean_coordination": {"mean": 6.54, "standard_error": 0.067, "cells": 6}, "mean_bond_length_angstrom": {"mean": 2.111, "standard_error": 0.003, "cells": 6}, "formation_energy_ev_per_atom": {"mean": -3.724, "standard_error": 0.006, "cells": 6}, "reuss_lower_bound_on_youngs_modulus_gpa": 134.399, "neighbours": {"Hf": {"O": {"number": 6.543, "median_distance_angstrom": 2.11}}, "O": {"Hf": {"number": 3.042, "median_distance_angstrom": 2.11}, "Zr": {"number": 0.228, "median_distance_angstrom": 2.132}}, "Zr": {"O": {"number": 6.5, "median_distance_angstrom": 2.132}}}, "spectrum": {"note": "Near and below the gap it includes the defect states that so fast a quench leaves.", "photon_energy_ev": [4.4, 4.9, 5.4, 5.9, 6.4, 6.9, 7.4, 7.9, 8.4], "epsilon_2": [0.0, 0.0, 0.046, 0.352, 1.223, 2.57, 4.066, 5.191, 5.65]}, "notes_on_the_results": {"remarks": ["1 of the 6 melts showed Bragg peaks at first, and ended amorphous only when cooled again, faster.", "HSE06's highest filled and lowest empty levels at Γ, which may be a defect's, lie 5.12, 5.25, 5.24, 5.46 eV apart in the cells. It puts the six levels on each side of the gap 1.12 eV further apart, on average, than r²SCAN does.", "Tauc's line is fitted to the cells' mean r²SCAN spectrum of independent electrons, raised by that much, where α is 30,000 to 200,000 cm⁻¹. α first reaches 10,000 cm⁻¹ at 5.55 eV and 100,000 cm⁻¹ at 6.25 eV.", "The cells' own indices are 2.109, 2.088, 2.097, 2.124, and those cells' mean density is 9.258 g/cm³."]}, "run_times": ["melt and quench on the learned potential PET-MAD-S 1.6, 6 runs (99 to 102 atoms): 4,427 to 6,131 s each on 4 vCPUs (AMD EPYC).", "r²SCAN+rVV10 relaxation in VASP, 6 runs (99 to 102 atoms): 251 to 1,139 s each on 16 vCPUs (AMD EPYC, Intel Xeon).", "r²SCAN response to a field in VASP, 4 runs (99 to 102 atoms): 1,539 to 1,996 s each on 16 vCPUs (AMD EPYC, Intel Xeon).", "r²SCAN+rVV10 force constants in VASP, 4 runs (99 to 102 atoms): 534 to 603 s each on 16 vCPUs (AMD EPYC, Intel Xeon).", "r²SCAN+rVV10 elastic constants in VASP, 6 runs (99 to 102 atoms): 820 to 1,295 s each on 16 vCPUs (AMD EPYC, Intel Xeon).", "HSE06 levels in VASP, 4 runs (99 to 102 atoms): 173 to 233 s each on 16 vCPUs (AMD EPYC, Intel Xeon).", "r²SCAN optical spectrum in VASP, 4 runs (99 to 102 atoms): 512 to 530 s each on 16 vCPUs (AMD EPYC, Intel Xeon)."]}